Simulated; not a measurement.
{"film": "amorphous Ga–Zn oxide (Ga:Zn = 5:1)", "defect": "one added H", "series": "Added H atoms in amorphous Ga–Zn oxide (Ga:Zn = 5:1), from site to site", "method": "Plane-wave PAW DFT in our DFT code, at the one k-point (¼, ¼, ¼) and at the film's own fixed lattice. r²SCAN found the structures, with the middle of a smooth cutoff at 330 eV in the searches and then at 540 eV. HSE06, DD-PBE0 and HISS are single points at those structures, at 510 eV. DD-PBE0 has 1/ε∞ = 0.309 of exact exchange, by the film's calculated ε∞, and HISS is a double range-separated hybrid. An even number of electrons was relaxed without spin, and then tested for a lower magnetic state in r²SCAN, but in the hybrids only at saddles with a narrow gap. \"HSE06, relaxed\" is no single point, but has each structure converged again in HSE06. At each charge DFT relaxed starting structures about the site, and for a full shell that stayed there a learned potential proposed more. The lowest form at the site was taken, which needn't be the lowest in the cell. Where hops were searched, it then settled, step by step, into any lower minimum that it reaches with its electrons kept, either over less than 0.2 eV or, if that minimum is no hop away, by a way no higher than its lowest hop. Values are for the settled form unless they say otherwise. H was searched throughout one sphere, of radius 3.5 Å about an O, so its forms lie at different places. At +1 it's a hydroxyl. At −1 it was searched as H⁻ on metal, and separately as a hydroxyl beside two electrons that metals trap within 4.2 Å of the H, and a level takes the lower of those in each method unless it says otherwise. That second search mostly began by drawing two metals together as the O between them made way. It had no learned potential, hops or settling, so how fast its form arises is unknown, and charge 0 wasn't started from it. A hop moves an O or H by over 1.5 Å to another site, or changes what an H is bonded to. It keeps any trapped electrons at every minimum and saddle on its way, and in r²SCAN has a barrier back of at least 0.15 eV. Its barrier is r²SCAN's highest saddle over the start, with no zero-point energy or correction for images. Where it has several, those within 0.1 eV of that one were tested too, and some lower ones, as where its prefactor is large. Its rate adds the waiting time over any of them that lengthens the wait by a quarter or more in some method. An untested one may still be the slowest. A rate is along that one way, and counts no time in any minimum but the start. A hop's end may fall further. A single hop may be undone, so these aren't the activation energies of diffusion. Climbing-image nudged elastic bands (NEBs) ran towards the likeliest neighbouring minima. A saddle was sought at each hump, and any that converged was relaxed down both sides, until saddles, or NEBs with no hump, joined the two ends, or a few rounds had run. The lowest hops found are given, with each sort of end in turn. Rates are from harmonic transition-state theory with quantum modes and no thermal expansion, times Skodje and Truhlar's tunnelling factor for a parabolic barrier. A prefactor is one saddle's rate divided by exp(−barrier/kT), so it includes the zero-point energy, which the barrier leaves out. Every method's rate has r²SCAN's prefactor, in which any other mode within 15 cm⁻¹ of zero counts as 15. The modes are the whole cell's, at the lower cutoff. Structures and charges are r²SCAN's. In, Ga and Zn count as bonded to O within 2.65, 2.35 and 2.5 Å, and to H within 2.45, 2.2 and 2.25. A bond to O is broken or made if it passes that by 0.15 Å on both sides. Coordinates are in Å from the O, the vacant site, the H or the middle of two H.", "film's_making": "The film is modelled by 8 cubic, periodic and stoichiometric cells of 174 atoms, with no surface and no hydrogen of their own. A learned potential cooled each from a melt, at 10 K/ps from 1,900 to 700 K, at no pressure. r²SCAN relaxed the cells to zero pressure, though a cube keeps a shear stress of about 1 GPa, and aged them: it put a vacancy (neutral, and +2) or a proton at each O, or a hydride beside each metal atom, relaxed, undid that and relaxed again, and kept any form that was over 0.04 eV lower with no O–O or metal–metal bond. A wider search can still find lower ones. A sputtered or ALD film isn't made so, and its structure may differ.", "known_errors": "At 34 sites r²SCAN's search was repeated with twice the effort and another seed. Of their 50 lowest barriers, 37 stayed within 0.05 eV. The rest moved by a median of 24%, and three several-fold, mostly as the defect began in another form. At the full cutoff and with opposite finite differences, 12 hops' r²SCAN prefactors moved by 0.08 of a decade (root mean square; 20%), but the harmonic approximation itself wasn't tested. Converged again in cells eight times as large, in r²SCAN at the lower cutoff, 61 barriers moved by 0.10 eV (root mean square; 12% of their mean), and most where the defect rearranges the film widely. Nine more had saddles whose filled level lay over r²SCAN's conduction edge or within 0.3 eV of it, and at least four of those ionised. Even with their electrons kept at the defect, the nine fell by 25% on average (17% in HSE06 at those structures), and two by over 75%. At the same structures, 31 r²SCAN barriers differed in VASP by 0.05 eV (root mean square; 6%). Against the RPA at the same structures, 36 barriers of defects with H were on average 12% lower in r²SCAN, and 7 to 8% in HSE06 and DD-PBE0, while HISS's scattered by 12%. For 24 of bare vacancies, the root mean square difference was 5% in HSE06 and DD-PBE0, 10% in r²SCAN and 14% in HISS. ", "lab_check": "We found no measurement of single hops in a film, or of H⁻'s, so only H⁺'s long-range diffusion was tested. For H⁺ in crystalline In₂O₃, HSE06's diffusivity at 450 °C was 6 times the measured one, within our bar of 30 times, but its activation energy was 44% (0.21 eV) too high, which misses our bar of 25%. In amorphous InGaZnO₄, HSE06's diffusivity (a geometric mean of eight cells) was off from four measured ones by a factor of 12 (from the logarithms' root mean square), within the bar of 30, being about 12 times too low at 100 °C and 19 times too high at 400. Its activation energy was 54% (0.44 eV) over the slope through those four, which misses the bar of 25%, and the other methods' were 46 to 68% over. The search was widened after the first comparison, in which HSE06 had a factor of 14 and 61%. The four are from one study, by way of a later paper's figure, of films rich in H whose ratio we took to be 1:1:1, and don't lie on one line: deuterium's slope up to 200 °C is 0.89 eV, and H's from 300 °C is 1.29. In crystalline ZnO, where we set no bar as measured slopes disagree, HSE06's diffusivity at 300 °C was about 85 times two measured ones, which traps may lower. Models of films' anneals and transistors' drift that were built on like calculations have missed their tests against measurements.", "cell": {"atoms": "Ga60 Zn12 O102", "side_Å": 12.8, "film's_density_g/cm³": 5.2}, "site": "cell 8, site 132, an O that was chosen at random, apart from its cell's others", "charges": [{"charge": "+1", "start": {"hydrogen_is": "a hydroxyl", "hydrogen": [{"nearest_O_Å": 0.973, "next_O_Å": 2.28, "between_those_O_Å": 2.98, "nearest_O's_metals": "Ga at 1.89 Å (4 O), Ga at 1.89 Å (4 O)", "Bader_charge_e": 0.63}]}, "search": "19 relaxations at neighbouring places, 29 NEBs and 34 saddles", "hops": [{"hop": "the proton moves to another O", "saddles_on_the_way": 2, "at_the_highest": "a rearrangement on the way", "H_moves_Å": [3.96], "film's_change": {"furthest_move": "Zn by 0.76 Å", "move_over_0.5_Å": "1 Zn and 1 O", "bonds_broken": "1 Ga–O and 1 Zn–O", "bonds_made": "1 Zn–O"}, "saddle": {"its_unstable_mode_moves_most": "Zn", "hydrogen": [{"nearest_O_Å": 0.979, "next_O_Å": 1.88, "between_those_O_Å": 2.83, "nearest_O's_metals": "Ga at 1.83 Å (4 O), Zn at 1.97 Å (4 O)", "Bader_charge_e": 0.62}], "moving_O's_metals": "Ga at 1.80 Å (4 O), Ga at 1.80 Å (4 O)", "atoms_within_3.5_Å_of_the_moving_O_xyz": "O 0.00 0.00 0.00; Ga 0.98 0.85 1.24; Ga -0.72 -1.64 0.11; H 0.61 1.88 -1.40; Zn -1.67 1.66 -1.28; O 1.37 2.40 0.24; O 0.06 1.82 -2.21; O -0.09 0.98 2.77; O -1.11 -2.29 -1.59; O -2.63 0.04 -1.44; O 0.30 -2.80 1.13; O -2.44 -1.66 0.86; O 2.57 0.37 2.11; Ga 0.56 0.48 -3.35; O 3.27 0.77 -0.83; O 1.75 -0.82 -2.89", "imaginary_wavenumber_cm⁻¹": 44}, "end": {"hydrogen_is": "a hydroxyl", "hydrogen": [{"nearest_O_Å": 0.98, "next_O_Å": 2.05, "between_those_O_Å": 3.02, "nearest_O's_metals": "Ga at 1.85 Å (4 O), Zn at 2.09 Å (4 O)", "Bader_charge_e": 0.62}]}, "end_over_the_start_eV": {"r²SCAN": 0.1, "HSE06": 0.09, "DD-PBE0": 0.1, "HISS": 0.11, "HSE06, relaxed": 0.09}, "barrier_eV": {"r²SCAN": 0.54, "HSE06": 0.51, "DD-PBE0": 0.51, "HISS": 0.52}, "barrier's_range_across_methods": {"eV": 0.03, "percent_of_their_mean": 5}, "zero-point_change_eV": 0.02, "rates": {"100 °C": {"prefactor_THz": 0.96, "log10_of_the_rate_per_second": {"r²SCAN": 4.7, "HSE06": 5.1, "DD-PBE0": 5.1, "HISS": 4.9}, "range_in_decades": 0.4, "H's_rate_over_D's": 1.0}, "250 °C": {"prefactor_THz": 1.1, "log10_of_the_rate_per_second": {"r²SCAN": 6.8, "HSE06": 7.1, "DD-PBE0": 7.1, "HISS": 7.0}, "range_in_decades": 0.3, "H's_rate_over_D's": 1.0}, "400 °C": {"prefactor_THz": 1.1, "log10_of_the_rate_per_second": {"r²SCAN": 8.0, "HSE06": 8.2, "DD-PBE0": 8.2, "HISS": 8.1}, "range_in_decades": 0.2, "H's_rate_over_D's": 1.0}}, "notes": ["At the saddle, a run in relaxed HSE06 failed."]}, {"hop": "the proton moves to another O", "saddles_on_the_way": 2, "H_moves_Å": [2.75], "film's_change": {"furthest_move": "Zn by 1.06 Å", "move_over_0.5_Å": "1 Zn", "bonds_broken": "1 Zn–O", "bonds_made": "1 Zn–O"}, "saddle": {"its_unstable_mode_moves_most": "H", "hydrogen": [{"nearest_O_Å": 1.199, "next_O_Å": 1.26, "between_those_O_Å": 2.45, "nearest_O's_metals": "Ga at 1.94 Å (4 O), Ga at 2.06 Å (5 O), Zn at 2.23 Å (4 O)", "Bader_charge_e": 0.61}], "atoms_within_3.5_Å_of_the_moving_H_xyz": "H 0.00 0.00 0.00; O -1.01 0.03 -0.64; O 1.06 -0.29 0.62; Ga 0.45 -2.00 0.77; Zn -0.16 2.03 -1.15; Ga -2.39 -0.74 0.49; O 0.12 -2.46 -0.99; O -1.27 -1.87 1.45; Ga -0.90 -1.30 -2.20; Ga 2.06 0.68 1.83; O 1.66 1.77 -1.67; O 2.17 2.27 0.93; O -0.89 3.25 0.09; O 0.27 -0.43 -3.34; Ga 1.87 0.41 -2.83", "imaginary_wavenumber_cm⁻¹": 824}, "end": {"hydrogen_is": "a hydroxyl", "hydrogen": [{"nearest_O_Å": 0.998, "next_O_Å": 1.77, "between_those_O_Å": 2.72, "nearest_O's_metals": "Ga at 1.91 Å (4 O), Ga at 2.02 Å (5 O)", "Bader_charge_e": 0.62}]}, "end_over_the_start_eV": {"r²SCAN": 0.48, "HSE06": 0.49, "DD-PBE0": 0.51, "HISS": 0.55, "HSE06, relaxed": 0.49}, "barrier_eV": {"r²SCAN": 0.67, "HSE06": 0.71, "DD-PBE0": 0.76, "HISS": 0.82, "HSE06, relaxed": 0.71}, "barrier's_range_across_methods": {"eV": 0.15, "percent_of_their_mean": 20}, "zero-point_change_eV": -0.12, "rates": {"100 °C": {"prefactor_THz": 270.0, "log10_of_the_rate_per_second": {"r²SCAN": 5.3, "HSE06": 4.8, "DD-PBE0": 4.2, "HISS": 3.3, "HSE06, relaxed": 4.8}, "range_in_decades": 2.0, "H's_rate_over_D's": 3.9}, "250 °C": {"prefactor_THz": 83.0, "log10_of_the_rate_per_second": {"r²SCAN": 7.4, "HSE06": 7.1, "DD-PBE0": 6.6, "HISS": 6.0, "HSE06, relaxed": 7.1}, "range_in_decades": 1.4, "H's_rate_over_D's": 2.8}, "400 °C": {"prefactor_THz": 45.0, "log10_of_the_rate_per_second": {"r²SCAN": 8.6, "HSE06": 8.3, "DD-PBE0": 8.0, "HISS": 7.5, "HSE06, relaxed": 8.3}, "range_in_decades": 1.1, "H's_rate_over_D's": 2.3}}}, {"hop": "the proton moves to another O", "saddles_on_the_way": 2, "H_moves_Å": [3.73], "film's_change": {"furthest_move": "Ga by 0.70 Å", "move_over_0.5_Å": "1 Ga, 1 Zn and 1 O", "bonds_broken": "1 Ga–O and 1 Zn–O", "bonds_made": "1 Ga–O and 1 Zn–O"}, "saddle": {"its_unstable_mode_moves_most": "H", "hydrogen": [{"nearest_O_Å": 1.145, "next_O_Å": 1.3, "between_those_O_Å": 2.37, "nearest_O's_metals": "Ga at 1.84 Å (4 O), Ga at 1.84 Å (4 O)", "Bader_charge_e": 0.63}], "atoms_within_3.5_Å_of_the_moving_H_xyz": "H 0.00 0.00 0.00; O 0.28 -0.35 -1.05; O 0.25 0.66 1.09; Ga 1.84 0.58 -0.81; Ga -0.40 -2.01 -1.46; Zn -0.72 2.32 1.28; Ga 0.74 -0.06 2.67; O 1.32 2.26 -1.31; O -2.11 -1.95 -0.78; O 3.15 0.22 0.40; O 0.66 -3.14 -0.49; O -2.58 -0.73 1.85; O -2.53 2.02 0.68", "imaginary_wavenumber_cm⁻¹": 506}, "end": {"hydrogen_is": "a hydroxyl", "hydrogen": [{"nearest_O_Å": 0.971, "next_O_Å": 2.37, "between_those_O_Å": 3.1, "nearest_O's_metals": "Ga at 1.87 Å (4 O), Zn at 2.03 Å (4 O)", "Bader_charge_e": 0.61}]}, "end_over_the_start_eV": {"r²SCAN": 0.63, "HSE06": 0.67, "DD-PBE0": 0.7, "HISS": 0.76, "HSE06, relaxed": 0.67}, "barrier_eV": {"r²SCAN": 1.04, "HSE06": 1.06, "DD-PBE0": 1.11, "HISS": 1.22, "HSE06, relaxed": 1.06}, "barrier's_range_across_methods": {"eV": 0.18, "percent_of_their_mean": 16}, "zero-point_change_eV": -0.13, "rates": {"100 °C": {"prefactor_THz": 430.0, "log10_of_the_rate_per_second": {"r²SCAN": 0.6, "HSE06": 0.3, "DD-PBE0": -0.4, "HISS": -1.8, "HSE06, relaxed": 0.3}, "range_in_decades": 2.4, "H's_rate_over_D's": 3.2}, "250 °C": {"prefactor_THz": 150.0, "log10_of_the_rate_per_second": {"r²SCAN": 4.2, "HSE06": 4.0, "DD-PBE0": 3.5, "HISS": 2.5, "HSE06, relaxed": 4.0}, "range_in_decades": 1.7, "H's_rate_over_D's": 2.4}, "400 °C": {"prefactor_THz": 85.0, "log10_of_the_rate_per_second": {"r²SCAN": 6.2, "HSE06": 6.0, "DD-PBE0": 5.6, "HISS": 4.8, "HSE06, relaxed": 6.0}, "range_in_decades": 1.3, "H's_rate_over_D's": 2.0}}}]}, {"charge": "−1", "start": {"hydrogen_is": "H on metal", "hydrogen": [{"nearest_O_Å": 2.529, "its_metals": "Zn at 1.68 Å (4 O), Ga at 1.73 Å (5 O)", "Bader_charge_e": -0.46}]}, "search": "22 relaxations at neighbouring places, 17 NEBs and 24 saddles", "ionising": "It can give electrons to the conduction band, as it becomes a hydroxyl. In r²SCAN the lowest such way found has its top 1.73 eV over the start. That is only an upper bound, and has no rate, since the band lies well over its true edge at this k-point.", "hops": [{"hop": "H moves among the metals", "saddles_on_the_way": 1, "H_moves_Å": [3.35], "film's_change": {"furthest_move": "Zn by 1.09 Å", "move_over_0.5_Å": "1 Zn", "bonds_broken": "1 Zn–O"}, "saddle": {"its_unstable_mode_moves_most": "H", "hydrogen": [{"nearest_O_Å": 2.381, "its_metals": "Zn at 1.55 Å (4 O)", "Bader_charge_e": -0.37}], "atoms_within_3.5_Å_of_the_moving_H_xyz": "H 0.00 0.00 0.00; Zn -1.09 0.82 0.73; O -0.05 -1.06 -2.13; O -2.30 -1.09 -0.31; O 1.11 1.66 -1.62; O 0.02 2.33 1.33; Zn -1.34 -2.08 1.09; O -1.26 -0.54 2.37; Ga -1.89 -0.48 -2.03; Ga 0.82 -2.44 -1.41; Ga 0.81 0.42 -2.94; O 2.33 -1.98 -0.40; O 0.04 -3.10 0.11; O 1.92 0.47 2.49; Ga 0.38 -0.37 3.26; O 0.72 -2.23 2.51; Ga 1.77 2.31 1.87", "imaginary_wavenumber_cm⁻¹": 143}, "end": {"hydrogen_is": "H on metal", "hydrogen": [{"nearest_O_Å": 2.438, "its_metals": "Zn at 1.57 Å (3 O)", "Bader_charge_e": -0.43}]}, "end_over_the_start_eV": {"r²SCAN": 0.87, "HSE06": 0.88, "DD-PBE0": 0.89, "HISS": 0.91, "HSE06, relaxed": 0.88}, "barrier_eV": {"r²SCAN": 1.08, "HSE06": 1.12, "DD-PBE0": 1.13, "HISS": 1.15, "HSE06, relaxed": 1.12}, "barrier's_range_across_methods": {"eV": 0.07, "percent_of_their_mean": 6}, "zero-point_change_eV": -0.03, "rates": {"100 °C": {"prefactor_THz": 11.0, "log10_of_the_rate_per_second": {"r²SCAN": -1.6, "HSE06": -2.0, "DD-PBE0": -2.2, "HISS": -2.5, "HSE06, relaxed": -2.0}, "range_in_decades": 0.9, "H's_rate_over_D's": 1.3}, "250 °C": {"prefactor_THz": 10.0, "log10_of_the_rate_per_second": {"r²SCAN": 2.6, "HSE06": 2.3, "DD-PBE0": 2.1, "HISS": 1.9, "HSE06, relaxed": 2.3}, "range_in_decades": 0.6, "H's_rate_over_D's": 1.2}, "400 °C": {"prefactor_THz": 10.0, "log10_of_the_rate_per_second": {"r²SCAN": 4.9, "HSE06": 4.6, "DD-PBE0": 4.5, "HISS": 4.4, "HSE06, relaxed": 4.6}, "range_in_decades": 0.5, "H's_rate_over_D's": 1.1}}}, {"hop": "from H on metal to a hydroxyl", "saddles_on_the_way": 1, "H_moves_Å": [2.19], "film's_change": {"furthest_move": "Zn by 1.30 Å", "move_over_0.5_Å": "1 Zn", "bonds_broken": "3 Zn–O", "bonds_made": "2 Zn–O"}, "saddle": {"its_unstable_mode_moves_most": "H", "hydrogen": [{"nearest_O_Å": 1.335, "next_O_Å": 2.56, "between_those_O_Å": 2.84, "nearest_O's_metals": "Ga at 1.92 Å (5 O), Zn at 1.98 Å (5 O), Ga at 2.03 Å (5 O)", "its_metals": "Zn at 1.70 Å (3 O), Ga at 1.84 Å (5 O)", "Bader_charge_e": 0.08}], "atoms_within_3.5_Å_of_the_moving_H_xyz": "H 0.00 0.00 0.00; O -0.60 -1.19 -0.07; Zn 1.07 1.32 -0.13; Ga -0.17 -0.25 -1.82; O 0.49 -0.51 2.47; Zn 0.35 -2.13 1.39; Ga -2.49 -0.83 -0.09; O -2.06 0.23 -1.64; O -1.48 1.56 1.55; O 1.69 -0.95 -1.86; Ga -1.17 0.19 2.78; O 1.84 2.28 1.33; O -2.49 -0.91 1.91; O 2.77 1.65 -1.35; O 0.57 0.74 -3.37", "imaginary_wavenumber_cm⁻¹": 1062}, "end": {"hydrogen_is": "a hydroxyl", "hydrogen": [{"nearest_O_Å": 0.977, "next_O_Å": 2.12, "between_those_O_Å": 2.7, "nearest_O's_metals": "Ga at 1.98 Å (5 O), Zn at 2.08 Å (5 O), Ga at 2.17 Å (5 O)", "Bader_charge_e": 0.56}], "trapped_electrons": {"of_the_highest_filled_level": "Zn with 3 O has 26% (and gains 0.64 e), Ga with 5 O has 17% (and gains 0.46 e)", "closest_of_those_metals": "Zn–Ga at 2.40 Å, against 3.16 in the perfect film"}}, "end_over_the_start_eV": {"r²SCAN": 1.17, "HSE06": 1.17, "DD-PBE0": 1.24, "HISS": 1.34, "HSE06, relaxed": 1.17}, "barrier_eV": {"r²SCAN": 1.74, "HSE06": 1.85, "DD-PBE0": 1.94, "HISS": 2.1, "HSE06, relaxed": 1.85}, "barrier's_range_across_methods": {"eV": 0.36, "percent_of_their_mean": 19}, "zero-point_change_eV": -0.09, "rates": {"100 °C": {"prefactor_THz": 1300.0, "log10_of_the_rate_per_second": {"r²SCAN": -8.4, "HSE06": -9.8, "DD-PBE0": -11.1, "HISS": -13.2, "HSE06, relaxed": -9.8}, "range_in_decades": 4.9, "H's_rate_over_D's": 3.0}, "250 °C": {"prefactor_THz": 570.0, "log10_of_the_rate_per_second": {"r²SCAN": -2.0, "HSE06": -3.0, "DD-PBE0": -4.0, "HISS": -5.5, "HSE06, relaxed": -3.0}, "range_in_decades": 3.5, "H's_rate_over_D's": 2.0}, "400 °C": {"prefactor_THz": 400.0, "log10_of_the_rate_per_second": {"r²SCAN": 1.6, "HSE06": 0.8, "DD-PBE0": 0.0, "HISS": -1.1, "HSE06, relaxed": 0.8}, "range_in_decades": 2.7, "H's_rate_over_D's": 1.7}}}]}], "note_on_the_runs": "A run of rough relaxations has up to four, with the time of all and the steps of the longest.", "run_times": ["rough r²SCAN relaxations of a search, in our DFT code, 11 runs (175 atoms): 262 to 2,565 s each on 4 vCPUs (AMD EPYC, Intel Xeon).", "rough r²SCAN bands, with their saddles and descents, in our DFT code, 43 runs (175 atoms): 147 to 7,327 s each on 4 vCPUs (AMD EPYC, Intel Xeon).", "r²SCAN saddle search and single point, in our DFT code, 6 runs (175 atoms): 201 to 525 s each on 8 vCPUs (AMD EPYC, AMD EPYC 9755).", "single points in HSE06, DD-PBE0, HISS, with the search for lower states, in our DFT code, 10 runs (175 atoms): 37 to 44 s each on one H100.", "r²SCAN relaxation and single point, in our DFT code, 5 runs (175 atoms): 272 to 418 s each on 8 vCPUs (AMD EPYC 9755).", "HSE06 relaxation and single point, in our DFT code, 5 runs (175 atoms): 21 to 28 s each on one H100.", "the whole cell's rough r²SCAN force constants, by finite differences, in our DFT code, 7 runs (175 atoms): 173 to 209 s each on one H100.", "HSE06 saddle search and single point, in our DFT code (175 atoms): 1,046 s on 16 vCPUs (Intel Xeon 6975P-C).", "HSE06 saddle search and single point, in our DFT code, 3 runs (175 atoms): 25 to 32 s each on one H100.", "rough r²SCAN bands, with their saddles and descents, in our DFT code, 3 runs (175 atoms): 181 to 2,335 s each on 8 vCPUs (AMD EPYC, Intel Xeon)."]}